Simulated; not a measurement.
{"formula": "LaMgCu5", "space_group": "Pnma", "property": "electric field gradients and quadrupole couplings", "method": {"name": "r²SCAN", "program": "dft", "known_error": "In our tests on 74 crystals, 83 quadrupole couplings of various elements lay typically 10% from the measured ones, and within 25% four times in five, though small ones can be far off."}, "notes": ["The gradients are for atoms at rest. Vzz is the tensor's principal value of largest size. A coupling is the size of eQVzz/h, for the isotope's tabulated quadrupole moment Q (Stone, IAEA, INDC(NDS)-0833, 2021). A site's number counts its element's sites in the structure's order."], "caution": "Some of these results are doubtful; see the notes after them.", "structure": {"cell": {"a": 8.39, "b": 5.079, "c": 10.522}, "sites": [["La", "4c", 0.2453, 0.25, 0.0607], ["Mg", "4c", 0.361, 0.25, 0.3632], ["Cu", "4c", 0.0827, 0.25, 0.5155], ["Cu", "4c", 0.1825, 0.25, 0.7428], ["Cu", "4c", 0.4475, 0.25, 0.6132], ["Cu", "8d", 0.069, 0.0011, 0.3134]], "relaxed_in": "r²SCAN", "starting_structure": "a calculated one from the Alexandria database"}, "values": {"sites": {"La": {"Vzz_1e21_V_per_m2": 4.17, "asymmetry": 0.14, "isotope": "139La", "quadrupole_coupling_size_MHz": 20.8, "highest_NQR_line_MHz": 4.44}, "Mg": {"Vzz_1e21_V_per_m2": -0.28, "asymmetry": 0.79, "isotope": "25Mg", "quadrupole_coupling_size_MHz": 1.34, "highest_NQR_line_MHz": 0.367}, "Cu1": {"Vzz_1e21_V_per_m2": -4.78, "asymmetry": 0.35, "Vzz_axis": "at 33° to its shortest bond (to Cu)", "isotope": "63Cu", "quadrupole_coupling_size_MHz": 25.4, "highest_NQR_line_MHz": 13.0}, "Cu2": {"Vzz_1e21_V_per_m2": -3.78, "asymmetry": 0.32, "Vzz_axis": "at 46° to its shortest bond (to Cu)", "isotope": "63Cu", "quadrupole_coupling_size_MHz": 20.1, "highest_NQR_line_MHz": 10.2}, "Cu3": {"Vzz_1e21_V_per_m2": -2.37, "asymmetry": 0.69, "Vzz_axis": "towards a neighbouring Mg", "isotope": "63Cu", "quadrupole_coupling_size_MHz": 12.6, "highest_NQR_line_MHz": 6.8}, "Cu4": {"Vzz_1e21_V_per_m2": -3.0, "asymmetry": 0.44, "Vzz_axis": "at 38° to its shortest bond (to Cu)", "isotope": "63Cu", "quadrupole_coupling_size_MHz": 15.9, "highest_NQR_line_MHz": 8.22}}}, "ground_state": {"method": "r²SCAN", "program": "dft", "energy_above_hull_meV_per_atom": 0, "magnetic_order": "none"}, "notes_on_the_results": {"notes": ["By Löwdin's projections, Cu1's d orbitals hold 9.75 electrons, and dxy + dx²−y² − (dxz + dyz)/2 − dz² is 0.00, with z along the axis of Vzz; Cu2's d orbitals hold 9.78 electrons, and dxy + dx²−y² − (dxz + dyz)/2 − dz² is 0.00, with z along the axis of Vzz; Cu4's d orbitals hold 9.78 electrons, and dxy + dx²−y² − (dxz + dyz)/2 − dz² is 0.00, with z along the axis of Vzz. These counts move charge from anions to cations, so they compare only between sites with like neighbours, and to about 0.03 electron. A positive imbalance makes Vzz more positive, but uneven p orbitals, which aren't counted, often outweigh it.", "At La and Mg, a coarser mesh of k-points may change the gradient by up to a quarter, or by 0.04 × 10²¹ V/m² where it is small."]}, "run_times": {"this_property": ["r²SCAN single point with electric field gradients, 2 runs (28 atoms): 45 s (120 k-points) and 1.9 min (240 k-points) on 16 vCPUs (Intel Xeon).", "r²SCAN single point (28 atoms, 200 k-points): 2.4 min on 16 vCPUs (Intel Xeon).", "Together these used 80 vCPU-minutes."]}}